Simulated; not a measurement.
{"formula": "DyPdIn", "space_group": "P-62m", "property": "surface energy and work function", "of": {"face": "(1 1 -2 0)", "terminations": ["Dy, with 3 Pd at 0.71 Å beneath it as cut", "2 Dy, with In at 0.43 Å beneath it as cut"]}, "method": {"name": "r²SCAN on a slab", "program": "our DFT code", "known_error": "In our r²SCAN tests, work functions were 0.2 eV too low on average and up to 0.7 (37 faces of 16 crystals), and five elements' mean surface energies within 21% of measurement; compounds' are untested."}, "notes": ["The surface stress is rough: in our test on one face of a metal, it went from 0.8 to 1.9 N/m with the mesh and the thickness.", "The slab's two sides differ, so its energy and stress are their means, and any pair of numbers is in the order of the terminations.", "The slab is bare and stoichiometric. A learned potential (PET-OMat) chose its cut and starting positions, from which r²SCAN relaxed it, with its middle held. A reconstruction may have been missed, and no other thickness was tried.", "The remaining notes are on the crystal's structure and ground state.", "Dy is calculated as trivalent, with its 4f electrons held in the core, so their moment and levels are left out. Its PAW file is pslibrary's, regenerated with an added f projector that was set by agreement with VASP."], "caution": "The crystal's structure or ground state is in some doubt; see the notes after the results.", "values": {"mean_surface_energy_J_per_m2": 1.35, "work_function_eV": [3.74, 3.5], "mean_tensile_surface_stress_averaged_over_directions_N_per_m": 0.4, "outer_atoms_move_out_from_slab_middle_A": [{"Dy": -0.24}, {"Dy": -0.25}]}, "structure": {"cell": {"a": 7.681, "c": 3.797}, "sites": [["Dy", "3f", 0.4079, 0, 0], ["Pd", "1a", 0, 0, 0], ["Pd", "2d", "1/3", "2/3", 0.5], ["In", "3g", 0.7403, 0, 0.5]], "relaxed_in": "r²SCAN", "starting_structure": "a calculated one from the Open Quantum Materials Database", "slab": {"atoms": 27, "thickness_A": 11.5, "surface_cell": {"a": 3.8, "b": 13.3, "gamma": 90.0}}}, "ground_state": {"method": "r²SCAN", "program": "our DFT code", "energy_above_hull_meV_per_atom": 0, "magnetic_order_without_4f_moments": "none"}, "notes_on_the_results": {"notes": ["The cut breaks 15.8 Dy–In (3.34 Å), 13.9 Dy–Pd (3.00 to 3.13 Å) and 7.9 Pd–In (2.75 to 2.88 Å) bonds per nm², for the two new faces together.", "Another cut of this face gives 1.31 J/m², as the mean of its two sides.", "The remaining notes are on the crystal's structure and ground state.", "Learned potentials relaxed some other structures of this formula and put them higher, and DFT didn't calculate them, so one may still be lower."]}, "run_times": {"this_property": ["The learned potential PET-OMat, first guess at the structure, which DFT may not use (9 atoms): 7 s on 4 vCPUs (AMD EPYC).", "The learned potential PET-OMat, screening and relaxations of candidate slabs, 3 runs (at most 112 atoms): from 43 s (1 face) to 2.4 min (10 faces) on 16 vCPUs, summing to 4.0 min.", "Our DFT code, r²SCAN relaxation in a fixed cell, 5 runs (cell with vacuum): from 27 s (18 atoms, 50 k-points, 4 steps) to 86 s (36 atoms, 25 k-points, 5 steps) on 16 vCPUs (AMD EPYC), summing to 4.6 min.", "Our DFT code, r²SCAN single point, 6 runs: from 56 s (27 atoms, 75 k-points, cell with vacuum) to 80 s (36 atoms, 49 k-points, cell with vacuum) on 16 vCPUs (AMD EPYC), summing to 6.8 min.", "Our DFT code, r²SCAN single point, 3 runs (9 atoms): from 2.6 min (1,200 k-points) to 2.7 min (1,176 k-points) on 4 vCPUs (AMD EPYC), summing to 8.1 min.", "Together these used 4.6 vCPU-hours.", "These runs were for 5 cuts of its faces together."]}}